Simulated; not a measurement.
{"material": "amorphous SiO₂/largely crystalline HfO₂ with an oxide layer of 50% La and 50% Lu, at 10.9×10¹⁴ cations/cm²", "family": "thinner and thicker dipole layers between amorphous silica and largely crystalline hafnia", "design": {"dopant": "La", "codopant": "Lu", "share": 50, "cations": 12}, "added_cations_1e14_per_cm2": {"La": 5.44, "Lu": 5.44}, "method": "Learned potentials made this structure. NEP89 quenched the two films, and PET-MAD relaxed them, and then, with every mass set to 25 u, melted the middle of the stack at 5000 K, held it at 3200 K for 4.5 ps, cooled it to 1400 K in 9 ps and then to 100 K, and relaxed it. r²SCAN at 500 eV (PAW, Γ point, dipole correction) then relaxed it for up to 12 steps, towards 0.12 eV/Å. Atoms tagged 0 stayed where the potentials put them, and those tagged 2 moved as one body. The undoped stacks' and crystalline oxides' values were calculated beforehand in the DFT code, with the same PAW files. A threshold shift is the vacuum step of a blank, which is the same stack with a layer of HfO₂, less this stack's. The blank's layer has as many cations as this one. What HSE06 adds to the blank is taken from a blank with eight. No cell was tested for whether bonds still join the silica to the hafnia.", "check_against_measurements": "At this dose the method failed its check. With La, Al and Y, mean shifts from the blank were 0.37 V off, where predicting no shift gives 0.29, though the three came out in the measured order. From the stack with no layer, which wasn't the check's zero, they were 0.20 V off. The measured values were interpolated or scaled from other doses, and the other elements and quantities are unchecked at this one. Measured with La alone, in other stacks: −55 mV for each 10¹⁴/cm² (Suarez-Segovia et al., IEEE Electron Device Letters), and −0.35 V from a cap of unknown dose (Sato et al., VLSI Symposium 2008). No measured shift was compared for Lu.", "limits": "There is no silicon channel, gate metal or fixed charge, and the layer was put at the interface by hand. The potentials have no explicit long-range electrostatics. PET-MAD's energies favour large dipoles more than r²SCAN's do, so it probably exaggerates differences between layers. The slab's free faces can set its gap. The melt's height is fixed by an assumed volume for each oxide, which the added thickness mostly repeats.", "note": "This is one small glass. Its step scatters from glass to glass by 0.6 to 1.2 V, depending on the layer, so only the mean of many is a prediction. A state's shares are as the DFT code divides it among the atoms, and another division would give other shares.", "zero_of_the_shifts": "The blank only adds HfO₂ to HfO₂, which should shift nothing, yet its vacuum step lies 0.41 ± 0.05 V from that of the stack with no layer, for an unknown cause. So the zero of these shifts is unsure by about that much, and those from the blank were mostly more negative than the measured ones.", "threshold_shift_of_all_cells_V": {"mean": -0.626, "standard_error": 0.07, "cells": 127, "mean_from_the_stack_with_no_layer": -0.213}, "r2SCAN": {"vacuum_step_hafnia_less_silica_eV": -1.427, "slab_gap_eV": 4.222, "highest_filled_state_shares": {"O": 0.84, "Si": 0.01, "Hf": 0.0, "Lu": 0.07, "La": 0.08}, "lowest_empty_state_shares": {"O": 0.39, "Si": 0.0, "Hf": 0.6, "Lu": 0.0, "La": 0.0}, "threshold_shift_V": 0.081, "largest_force_left_eV_per_angstrom": 0.085, "dopants": {"La": {"effective_coordination_number": 5.41, "oxygen_bond_angstrom": 2.401, "share_of_its_oxygens_on_Si": 0.55, "share_of_its_oxygens_on_Hf": 0.45}, "Lu": {"effective_coordination_number": 5.17, "oxygen_bond_angstrom": 2.179, "share_of_its_oxygens_on_Si": 0.41, "share_of_its_oxygens_on_Hf": 0.52}}, "Si_O_Si_bridges": 36, "oxygens_on_one_Si": 23, "O_O_bonds": 0}, "HSE06_on_that_structure": {"vacuum_step_hafnia_less_silica_eV": -1.558, "slab_gap_eV": 5.271}, "structure_from_the_learned_potentials": {"cell_angstrom": [10.5, 10.5, 31.0], "elements": "O Si Si Si O O O Si O O O O O O O Si O O Si Si O O Si O O Si O O Si O Si O Si O Si O O O Si O O O O O Si Si O O O Si O O O O Si O O Si O O O O O Si O Si O Si Si Si O O O O Hf O O O Hf Hf O Hf O Hf Hf O O Hf O O O O Hf O O O O Hf Hf O O O Hf O O Hf O O O O Hf O Hf Hf O O Hf Hf Hf O O O O O O O O O Hf O O Hf Hf Hf Hf O O O O Hf O O O O Lu O O O O O O O Lu O La O Lu O O La Lu La La Lu O O La O O O Lu O La O", "tags": "000101011001010100111011011100010111100000010000100101010111101011000101121212111112222212121112122222221121222112121211212212111121221211222111111111111111111111111111111111", "positions_angstrom": [[7.743, 0.365, 5.706], [9.655, 6.299, 8.325], [7.18, 1.645, 6.581], [0.56, 8.453, 15.02], [1.966, 5.513, 5.908], [2.809, 3.921, 9.878], [10.245, 7.582, 7.54], [1.859, 8.832, 10.317], [1.657, 10.38, 11.178], [6.762, 8.245, 5.512], [7.498, 1.3, 8.159], [9.706, 0.538, 10.58], [8.402, 5.485, 7.674], [6.228, 3.603, 16.546], [0.429, 5.288, 8.247], [8.478, 10.287, 11.372], [3.124, 0.401, 6.933], [3.268, 7.054, 7.671], [1.858, 10.357, 12.973], [1.888, 3.889, 16.226], [10.275, 7.064, 14.75], [9.973, 4.476, 5.955], [7.32, 4.363, 13.33], [0.893, 9.12, 13.511], [5.882, 6.712, 7.499], [2.472, 3.201, 11.306], [9.041, 6.689, 9.754], [7.252, 10.26, 10.295], [1.796, 0.036, 7.803], [5.55, 1.588, 6.382], [4.544, 6.226, 8.257], [2.618, 7.858, 11.27], [3.195, 3.532, 8.349], [2.422, 4.424, 12.367], [7.246, 4.826, 16.386], [8.353, 0.488, 12.81], [4.164, 5.248, 17.493], [1.057, 1.199, 8.697], [6.973, 10.341, 8.708], [4.412, 6.795, 5.372], [4.245, 4.676, 7.875], [9.366, 8.758, 5.521], [4.045, 2.17, 8.458], [0.63, 3.169, 15.543], [7.913, 9.271, 6.101], [8.308, 4.665, 6.277], [7.144, 5.593, 5.474], [2.264, 9.379, 8.848], [2.264, 5.283, 15.423], [2.872, 6.86, 6.093], [5.365, 10.351, 8.35], [7.146, 5.731, 12.433], [7.734, 9.245, 7.75], [0.307, 8.435, 10.167], [6.051, 6.814, 5.887], [0.999, 2.465, 11.043], [7.751, 3.126, 6.251], [9.698, 7.559, 10.926], [3.37, 10.147, 13.415], [2.073, 8.016, 15.504], [4.783, 6.412, 9.811], [1.903, 3.441, 7.337], [8.695, 3.633, 13.029], [0.908, 4.65, 6.814], [3.606, 2.202, 11.807], [5.194, 6.478, 17.77], [0.64, 10.018, 6.832], [0.274, 8.526, 6.34], [4.538, 0.976, 7.5], [0.687, 1.08, 10.302], [1.712, 7.989, 5.703], [8.691, 8.656, 11.656], [8.75, 3.996, 21.847], [2.152, 5.889, 23.806], [9.893, 2.3, 21.418], [10.126, 2.394, 23.6], [0.326, 5.756, 19.967], [2.153, 9.389, 23.809], [4.557, 2.59, 21.434], [9.699, 5.851, 21.603], [6.425, 1.938, 21.046], [1.897, 4.237, 20.175], [0.779, 0.516, 17.8], [3.619, 9.388, 25.206], [6.283, 0.645, 24.105], [7.398, 2.396, 23.807], [4.871, 5.894, 23.622], [6.283, 7.643, 24.105], [1.29, 1.243, 13.471], [4.914, 0.642, 25.579], [3.393, 7.66, 21.806], [7.729, 4.145, 25.623], [9.94, 9.44, 21.58], [3.32, 2.73, 19.513], [0.728, 4.172, 21.928], [7.396, 9.395, 23.81], [8.65, 7.976, 18.596], [3.619, 2.388, 25.207], [8.876, 2.393, 25.187], [10.168, 7.644, 25.554], [7.728, 0.646, 25.622], [10.124, 5.892, 23.6], [3.618, 5.888, 25.204], [4.87, 9.394, 23.623], [1.409, 4.594, 17.672], [10.08, 9.426, 17.928], [2.471, 7.638, 25.623], [8.756, 0.497, 21.11], [2.471, 4.138, 25.622], [4.914, 7.64, 25.58], [1.039, 0.638, 24.088], [5.549, 6.856, 19.307], [2.463, 6.547, 17.006], [1.039, 4.138, 24.085], [6.332, 9.556, 20.144], [2.47, 0.638, 25.628], [7.242, 3.902, 20.466], [8.876, 5.892, 25.187], [4.734, 3.151, 17.886], [3.297, 4.148, 21.658], [10.169, 4.14, 25.555], [0.868, 7.48, 17.865], [10.166, 0.643, 25.555], [4.914, 4.142, 25.581], [8.706, 7.79, 21.502], [4.872, 2.395, 23.624], [6.601, 6.218, 16.989], [6.028, 7.614, 21.854], [4.559, 9.204, 21.378], [0.649, 7.598, 21.989], [2.154, 2.387, 23.809], [7.238, 7.707, 20.113], [1.038, 7.639, 24.085], [8.875, 9.393, 25.187], [7.167, 0.8, 19.501], [7.398, 5.894, 23.808], [4.146, 6.85, 13.438], [8.437, 2.571, 19.542], [7.729, 7.643, 25.622], [6.283, 4.144, 24.106], [10.124, 9.393, 23.6], [5.962, 4.243, 22.023], [0.737, 0.663, 21.927], [0.584, 2.601, 19.838], [9.664, 6.122, 18.252], [2.927, 5.914, 19.676], [5.522, 4.101, 19.487], [7.154, 8.475, 14.453], [3.194, 2.905, 16.395], [0.416, 9.298, 19.847], [7.574, 5.178, 14.812], [10.07, 9.379, 15.877], [8.411, 7.039, 13.627], [8.662, 4.602, 17.145], [4.253, 2.0, 14.014], [4.275, 7.626, 17.022], [7.657, 0.02, 14.779], [3.331, 9.205, 19.773], [8.532, 0.198, 18.087], [9.756, 2.309, 17.469], [1.903, 7.649, 20.247], [4.723, 8.618, 14.7], [4.831, 5.495, 11.768], [4.534, 5.916, 21.358], [5.641, 0.416, 14.798], [10.118, 6.64, 12.148], [1.795, 6.468, 13.176], [5.908, 3.595, 13.288], [5.692, 1.461, 18.343], [8.13, 5.733, 20.013], [9.997, 2.296, 13.908], [3.952, 0.678, 21.538], [2.149, 0.656, 19.673], [8.852, 1.612, 15.471]]}, "structure_after_r2SCAN": {"cell_angstrom": [10.5, 10.5, 31.0], "elements": "O Si Si Si O O O Si O O O O O O O Si O O Si Si O O Si O O Si O O Si O Si O Si O Si O O O Si O O O O O Si Si O O O Si O O O O Si O O Si O O O O O Si O Si O Si Si Si O O O O Hf O O O Hf Hf O Hf O Hf Hf O O Hf O O O O Hf O O O O Hf Hf O O O Hf O O Hf O O O O Hf O Hf Hf O O Hf Hf Hf O O O O O O O O O Hf O O Hf Hf Hf Hf O O O O Hf O O O O Lu O O O O O O O Lu O La O Lu O O La Lu La La Lu O O La O O O Lu O La O", "tags": "000101011001010100111011011100010111100000010000100101010111101011000101121212111112222212121112122222221121222112121211212212111121221211222111111111111111111111111111111111", "positions_angstrom": [[7.743, 0.365, 5.706], [9.655, 6.299, 8.325], [7.18, 1.645, 6.581], [0.318, 8.699, 14.966], [1.966, 5.513, 5.908], [2.77, 3.962, 9.854], [10.245, 7.582, 7.54], [1.846, 8.884, 10.329], [1.609, 10.455, 11.16], [6.762, 8.245, 5.512], [7.498, 1.3, 8.159], [9.664, 0.562, 10.515], [8.402, 5.485, 7.674], [6.02, 3.927, 16.497], [0.429, 5.288, 8.247], [8.451, 10.344, 11.345], [3.124, 0.401, 6.933], [3.268, 7.054, 7.671], [1.709, 10.484, 12.95], [1.671, 4.216, 16.139], [10.022, 7.308, 14.764], [9.973, 4.476, 5.955], [7.141, 4.526, 13.212], [0.704, 9.25, 13.418], [5.882, 6.712, 7.499], [2.331, 3.317, 11.289], [9.025, 6.724, 9.734], [7.206, 10.284, 10.297], [1.796, 0.036, 7.803], [5.55, 1.588, 6.382], [4.544, 6.226, 8.257], [2.603, 7.92, 11.294], [3.195, 3.532, 8.349], [2.225, 4.564, 12.315], [7.01, 5.153, 16.257], [8.325, 0.581, 12.759], [3.975, 5.572, 17.364], [1.057, 1.199, 8.697], [6.973, 10.341, 8.708], [4.412, 6.795, 5.372], [4.245, 4.676, 7.875], [9.366, 8.758, 5.521], [4.045, 2.17, 8.458], [0.434, 3.528, 15.386], [7.913, 9.271, 6.101], [8.308, 4.665, 6.277], [7.144, 5.593, 5.474], [2.264, 9.379, 8.848], [2.062, 5.638, 15.434], [2.872, 6.86, 6.093], [5.365, 10.351, 8.35], [6.97, 5.895, 12.321], [7.734, 9.245, 7.75], [0.301, 8.462, 10.175], [6.051, 6.814, 5.887], [0.877, 2.557, 10.981], [7.751, 3.126, 6.251], [9.669, 7.6, 10.909], [3.209, 10.286, 13.428], [1.815, 8.317, 15.503], [4.77, 6.487, 9.791], [1.903, 3.441, 7.337], [8.476, 3.758, 12.866], [0.908, 4.65, 6.814], [3.432, 2.301, 11.826], [4.968, 6.819, 17.635], [0.64, 10.018, 6.832], [0.274, 8.526, 6.34], [4.538, 0.976, 7.5], [0.64, 1.134, 10.28], [1.712, 7.989, 5.703], [8.666, 8.715, 11.625], [8.435, 4.508, 21.721], [1.834, 6.436, 23.638], [9.578, 2.81, 21.266], [9.807, 2.941, 23.432], [0.011, 6.253, 19.795], [1.835, 9.937, 23.641], [4.271, 3.128, 21.211], [9.401, 6.346, 21.443], [6.153, 2.429, 20.958], [1.571, 4.734, 19.942], [0.496, 0.968, 17.623], [3.3, 9.935, 25.038], [5.965, 1.192, 23.936], [7.08, 2.944, 23.639], [4.552, 6.442, 23.454], [5.965, 8.19, 23.937], [1.102, 1.358, 13.422], [4.595, 1.189, 25.411], [3.09, 8.166, 21.602], [7.41, 4.692, 25.455], [9.636, 9.95, 21.426], [2.988, 3.2, 19.342], [0.419, 4.705, 21.749], [7.077, 9.942, 23.642], [8.298, 8.486, 18.433], [3.3, 2.935, 25.038], [8.557, 2.941, 25.019], [9.849, 8.191, 25.386], [7.409, 1.194, 25.454], [9.806, 6.44, 23.431], [3.299, 6.436, 25.036], [4.552, 9.941, 23.455], [1.169, 4.859, 17.607], [9.802, 9.9, 17.774], [2.152, 8.185, 25.455], [8.442, 0.991, 21.0], [2.152, 4.686, 25.454], [4.596, 8.187, 25.412], [0.72, 1.186, 23.919], [5.33, 7.205, 19.17], [2.207, 6.898, 17.048], [0.72, 4.686, 23.917], [6.025, 10.037, 19.992], [2.152, 1.185, 25.459], [6.955, 4.404, 20.333], [8.557, 6.44, 25.019], [4.453, 3.524, 17.763], [2.987, 4.701, 21.411], [9.85, 4.687, 25.387], [0.551, 7.928, 17.77], [9.848, 1.19, 25.387], [4.596, 4.689, 25.413], [8.407, 8.305, 21.338], [4.553, 2.942, 23.456], [6.346, 6.578, 16.786], [5.72, 8.132, 21.701], [4.253, 9.734, 21.199], [0.347, 8.128, 21.827], [1.835, 2.934, 23.641], [6.936, 8.204, 19.978], [0.72, 8.187, 23.917], [8.556, 9.94, 25.019], [6.89, 1.275, 19.4], [7.079, 6.441, 23.64], [3.991, 6.986, 13.516], [8.142, 3.055, 19.432], [7.41, 8.19, 25.453], [5.965, 4.691, 23.937], [9.805, 9.94, 23.432], [5.661, 4.79, 21.865], [0.424, 1.186, 21.764], [0.274, 3.095, 19.694], [9.297, 6.64, 18.108], [2.576, 6.462, 19.31], [5.173, 4.452, 19.432], [7.019, 8.654, 14.362], [2.969, 3.22, 16.279], [0.106, 9.808, 19.687], [7.41, 5.36, 14.688], [9.8, 9.708, 15.718], [8.243, 7.212, 13.515], [8.407, 5.016, 17.065], [4.138, 2.137, 13.984], [4.022, 7.976, 16.972], [7.607, 0.191, 14.743], [3.038, 9.71, 19.595], [8.259, 0.674, 17.975], [9.472, 2.772, 17.328], [1.576, 8.17, 20.066], [4.634, 8.805, 14.662], [4.637, 5.676, 11.778], [4.243, 6.436, 21.169], [5.567, 0.588, 14.754], [10.022, 6.675, 12.144], [1.647, 6.638, 13.239], [5.717, 3.782, 13.225], [5.376, 1.846, 18.275], [7.839, 6.23, 19.875], [9.859, 2.521, 13.781], [3.663, 1.203, 21.345], [1.833, 1.154, 19.532], [8.675, 1.929, 15.347]]}, "run_times": ["melt and quench of 2 cells with the learned potential PET-MAD, 64 runs (174 atoms): 2,757 to 5,370 s each on 4 vCPUs (AMD EPYC, Intel Xeon).", "r²SCAN relaxation, 128 runs (174 atoms): 119 to 1,285 s each on 16 vCPUs (AMD EPYC, Intel Xeon).", "HSE06 single point, 3 runs (174 atoms): 583 to 1,109 s each on 16 vCPUs (AMD EPYC, Intel Xeon)."]}